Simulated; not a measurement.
{"formula": "In2Bi", "space_group": "Cmcm", "property": "orbital make-up of the electronic states", "method": {"name": "r²SCAN+rVV10, with Löwdin's projections of the states", "program": "our DFT code", "known_error": "In our tests on 61 crystals, our DFT code and VASP agreed within 0.05 eV on a centre and 1 point on a share nine times in ten, but another choice of orbitals often changes a share by 10 to 60% of itself, and typically moves a centre by 0.1 eV, or by 0.3 for an early metal's d and 0.7 for a metal's p."}, "notes": ["Our DFT code projects the states on free atoms' orbitals, made orthogonal by Löwdin's method, and our own script averages over energy, so counts and shares are approximate.", "A shell's centre is the mean energy of the middle 80% of its filled states, over all its element's atoms, and its marks are the means around their 10% and 90% points. Its count includes its share of the bonds, so a formally empty shell has one too.", "Energies are from the Fermi level, and states are counted down to −17 eV. A shell may have gaps between its marks, so its centre is a mean and needn't be a level. Weight in a distant band can pull a mark far out, and the centre too.", "Densities of states are of both spins, and are converged to about 5%, except beside narrow peaks and in dips. Those at the Fermi level are averaged over about 0.1 eV, so beside a steep edge they take in its tail.", "The rest of the states lies in shells that aren't named, such as most elements' outer s, or in no orbital, as between the atoms.", "These states are calculated without spin–orbit coupling, which would split Bi 6p and In 5p."], "structure": {"cell": {"a": 5.599, "b": 9.853, "c": 6.188}, "sites": [["In", "4c", 0, 0.0018, 0.25], ["In", "4c", 0, 0.6663, 0.25], ["Bi", "4c", 0, 0.3336, 0.25]], "relaxed_in": "r²SCAN+rVV10", "starting_structure": "a calculated one from the Alexandria database"}, "values": {"filled_shells": {"In 5s": {"electrons_per_atom": 1.3, "centre_eV": -4.88, "lower_mark_eV": -7.8, "upper_mark_eV": -1.3}, "In 5p": {"electrons_per_atom": 1.7, "centre_eV": null, "lower_mark_eV": null, "upper_mark_eV": -0.5}, "Bi 6s": {"electrons_per_atom": 1.7, "centre_eV": -10.73, "lower_mark_eV": -11.9, "upper_mark_eV": -4.6}, "Bi 6p": {"electrons_per_atom": 3.1, "centre_eV": -2.84, "lower_mark_eV": -6.5, "upper_mark_eV": -0.6}}, "states_at_the_fermi_level_per_eV_per_atom": 0.44, "mean_states_per_eV_per_atom_in_ranges_from_the_fermi_level": {"−1.5 to 0 eV": 0.49, "−0.3 to 0 eV": 0.49, "0 to 0.3 eV": 0.43, "0 to 1.5 eV": 0.45}, "shares_at_the_fermi_level_percent": {"In 5p": 51, "Bi 6p": 32, "In 5s": 13, "Bi 6s": 3, "the rest": 2}, "states_at_the_fermi_level_per_eV_per_atom_of_its_element": {"In 5s": 0.084, "In 5p": 0.34, "Bi 6s": 0.034, "Bi 6p": 0.42}}, "ground_state": {"method": "r²SCAN+rVV10", "program": "our DFT code", "energy_above_hull_meV_per_atom": 23, "magnetic_order": "none"}, "notes_on_the_results": {"notes": ["Part of In 5p lies far down, among the s bands, which pull its lower mark down to −10.3 eV, and can pull its centre too, which comes out at −3.51 eV, so neither is given as a value.", "Within 1.5 eV of the Fermi level the density of states, per eV and atom and averaged over about 0.1 eV, is highest (0.54) at the lower end of that range. Within 1.5 eV of the Fermi level it is lowest (0.40) at +0.60 eV.", "The remaining notes are on the crystal's structure and ground state.", "The crystal's relaxation began in space group Pnma with 12 atoms in the primitive cell, and ended within 0.03 Å of the higher symmetry of space group Cmcm."]}, "run_times": {"this_property": ["Our DFT code, r²SCAN+rVV10 single point with density of states (6 atoms, 294 k-points, 2,156-point k-mesh for the density of states): 33 s on 16 vCPUs (Intel Xeon)."]}}